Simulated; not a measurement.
{"formula": "MoS2", "space_group": "P6_3/mmc", "property": "point defect", "of": {"defect": "Li on Mo's site"}, "method": {"name": "r²SCAN+rVV10 supercell at one k-point, searched from several starting structures in PBEsol, corrected for its size, and set against HSE06's band edges, with the energies of the states that are stable or nearly so from a larger supercell of 114 atoms", "program": "VASP 6.6.1, with our DFT code for the band edges and the permittivity, and pydefect 0.10.1 for the correction", "known_error": "This sort of defect wasn't checked systematically, but donors' levels deeper than 0.1 eV were 0.4 eV from measured ones on average, and anion vacancies' 0.6 eV; formation energies were 0.5 eV off for Schottky and Frenkel pairs, nearly all in halides, and a like calculation of neutral oxygen vacancies was 0.8 eV off; those tests had no larger supercell."}, "notes": ["Charges from +1 to −3 were calculated, in a supercell of 54 atoms whose images lie 9.5 Å apart. There, at one mean-value k-point, away from Γ, VASP relaxed 20 defect structures with PBEsol, and then, with r²SCAN+rVV10, the best at each charge that the defect held. A relaxation stops, often at its first step in the second functional, once it is predicted to gain under 4 meV more in the first or 8 meV in the second, and that gain is counted. One that runs out of steps may have up to 50 meV left. The size correction (after Kumagai and Oba) uses a static permittivity of 5.8 to 14.8 by axis."], "caution": "Some of these results are doubtful; see the notes after them.", "values": {"host_band_gap_eV": 1.47, "stable_charges": null, "transition_levels": [{"charges": "0/-1", "above_valence_band_eV": null, "below_conduction_band_eV": null}, {"charges": "-1/-2", "above_valence_band_eV": null, "below_conduction_band_eV": null}, {"charges": "-2/-3", "above_valence_band_eV": 1.43, "below_conduction_band_eV": 0.04}], "formation_energy_with_fermi_level_at_valence_band_top_eV": {"0": null, "-1": null, "-2": 5.08, "-3": 6.51}, "formation_energy_with_fermi_level_in_mid_gap_eV": null, "growth_for_these_energies": {"favours_the_defect": "most", "chemical_potentials_from_elements_at_0_K_eV": {"Li": -2.27, "Mo": -2.97}, "in_equilibrium_with": ["elemental S", "solid Li₂S from the Materials Project"]}}, "structure": {"cell": {"a": 3.173, "c": 12.435}, "sites": [["Mo", "2c", "1/3", "2/3", 0.25], ["S", "4f", "1/3", "2/3", 0.6249]], "relaxed_in": "r²SCAN+rVV10", "starting_structure": "a measured one from the Crystallography Open Database"}, "ground_state": {"method": "r²SCAN+rVV10", "program": "our DFT code", "energy_above_hull_meV_per_atom": 0, "magnetic_order": "none"}, "notes_on_the_results": {"notes": ["Aligned by the mean electrostatic potential, HSE06's valence-band top lies 0.28 eV below r²SCAN+rVV10's, and its conduction-band bottom 0.18 eV above r²SCAN+rVV10's, whose gap is 1.02 eV with the supercell's settings. Unless it is said below, a deep level stays put while those edges move, so its depth changes by that edge's shift.", "With r²SCAN+rVV10, VASP also relaxed the states that are stable or nearly so in a larger supercell, of 114 atoms whose images lie 13.8 Å apart, and corrected them likewise. That changed their energies by −0.02 eV at 0, −0.10 eV at −1, −0.17 eV at −2 and −0.14 eV at −3. The results include those changes, while the structures, the relaxation that follows a capture and the energy of any state that wasn't run there are the first cell's. Counting from the valence-band top, the first cell alone gave (0/−1) at 0.34 eV; (−1/−2) at 1.00 eV; (−2/−3) at 1.40 eV. Not all of that is settled.", "Not every state passed its checks in the larger supercell: at a charge of +1, a filled level lies too near an empty one there to be sure that it holds its electrons. So that cell gives no settled energy at a charge of +1. Any figure for that charge is only rough, and takes its change from the nearest states that passed, as −0.02 eV at +1.", "It isn't known whether the defect can turn positive.", "At a charge of −3, it has 6 S at 2.44 to 2.48 Å, where Mo had 6 S at 2.40 Å. At a charge of −2, with one unpaired electron and 51% of the atoms' spin on two Mo, it has 6 S at 2.45 to 2.48 Å, where Mo had 6 S at 2.40 Å. At a charge of −1, with two unpaired electrons and 75% of the atoms' spin on five Mo, it has 6 S at 2.46 to 2.49 Å, where Mo had 6 S at 2.40 Å. At a charge of 0, with one unpaired electron and 75% of the atoms' spin on four Mo, it has 6 S at 2.48 Å, where Mo had 6 S at 2.40 Å.", "The following capture's numbers are only for information, and aren't settled, since the energy of one of its two charges isn't. At a charge of −2 the defect can capture a hole from the valence-band top, which frees 0.93 eV. The atoms then move, by 1.0 amu^½ Å in mass-weighted distance, and give 0.06 eV to phonons, so the emission peaks at 0.87 eV. They relax too little within the cell for the phonons' energy to be told from noise, but by a classical estimate the band is 0.13 eV wide at half its height at 300 K. As it came, that energy is 30 meV, for a Huang–Rhys factor of 2.0, which is only for information. The two states' parabolas cross 3.2 eV up, which is the classical barrier to capture without light. Any error in HSE06's gap passes into these energies. With so little relaxation the barrier can't be told from noise either. In our tests in GaN, this method's emission peaks were 0.15 to 0.9 eV too low.", "The spin isn't settled, since in the first supercell, with three unpaired electrons the charge of 0 lies only about 0.14 eV higher than with one; and with no unpaired electrons the charge of −1 lies only about 0.08 eV higher than with two; and with three unpaired electrons the charge of −2 lies only about 0.03 eV higher than with one. That near the conduction-band bottom, and at so high a charge, (−2/−3) may not lie in the gap at all, given the error of the correction for the cell's size. Not every starting structure settled in the search for a distortion that traps a hole at a charge of −3, so a lower state at a charge of −2 may have been missed.", "This method gives each carrier all of its band edge's move from r²SCAN to HSE06, or none of it, though a carrier may really take a part. Carriers that several atoms near the defect share, or that spread widely only in the larger supercell, are given none, which may leave the calculated state too low at a charge of +1, 0, −1 and −2. So the energy at a charge of +1, 0 or −1 turns on that, and isn't settled. That leaves the list of stable charges, the formation energy in mid-gap and the levels (0/−1) and (−1/−2) unsettled.", "These further numbers aren't settled. At a charge of −2 the search for a trapped hole found one that is bound by 1.07 eV, but only 23% of it lies on its leading atom. The distortion that traps the hole costs 0.14 eV, so that its light would peak at 0.26 eV.", "These numbers aren't settled, and are only for information. The charges that came out stable are 0, −1, −2 and −3. With the Fermi level at the valence-band top, the formation energy came out at 3.97 eV at a charge of +1, 3.89 eV at 0 and 4.15 eV at −1. Counted from the valence-band top, the runs put the level (0/−1) at 0.26 eV and the level (−1/−2) at 0.93 eV. In mid-gap the formation energy came out at 3.41 eV.", "The size correction reaches 1.8 eV in the first supercell, so the energy at a charge of −3 is less sure. The level (−2/−3) lies inside r²SCAN's own conduction band, and would leave the gap if it moved with that edge to HSE06's. No charge more negative than −3 was calculated, though it may reach one, so a level may be missing, and the formation energy too high. This Li has five valence electrons fewer than the Mo that it replaces, so the defect could take electrons as far as a charge of −5, and may well have further acceptor levels. Each charge's spin was chosen at a k-point that splits degenerate levels, and in PBEsol unless another came close there, so a higher one may be the true one. Only the nearest neighbours are listed, so longer bonds may be left out.", "The remaining notes are on the crystal's structure and ground state.", "At its size, the gap in r²SCAN+rVV10 is typically 20 to 40% too narrow, by our tests, and can be under half the real one."]}, "run_times": {"this_property": ["Our DFT code, r²SCAN single point, 2 runs (6 atoms): 4 s (98 k-points) and 9 s (432 k-points) on 4 vCPUs (Intel Xeon).", "Our DFT code, r²SCAN single point with band energies, 4 runs (6 atoms): from 7 s (98 k-points, bands at 8 k-points) to 11 s (98 k-points, bands at 79 k-points) on 4 vCPUs (Intel Xeon), summing to 34 s.", "Our DFT code, HSE06 single point with band energies (6 atoms, 243 k-points, bands at 4 k-points): 47 s on 16 vCPUs (Intel Xeon).", "Our DFT code, r²SCAN DFPT Γ-point phonons, permittivity and Born charges with their ground state (6 atoms, 243 k-points, further k-points of its own for the field's response): 12 s on 16 vCPUs (Intel Xeon).", "pydefect, finite-size charge corrections, 32 runs: 2 to 3 s each on 4 vCPUs, summing to 66 s.", "Its runs, timed or not, include those on the perfect crystal, and any on an element, but not those behind its hull of competing phases."]}}